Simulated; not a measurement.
{"formula": "AgGaSe2", "space_group": "I-42d", "property": "point defect", "of": {"defect": "Si on Ga's site"}, "method": {"name": "DD-RSH-CAM supercell at one k-point, with the atoms held where r²SCAN+rVV10 left them after a search in PBEsol, and corrected for its size", "program": "VASP 6.6.1, with our DFT code for the band gap and the permittivities, and pydefect 0.10.1 for the correction", "known_error": "Seventeen donors' levels were 0.19 eV from measured ones on average, but the six deeper than 0.1 eV were 0.4 off and the worst 1.7."}, "notes": ["Charges from +1 to −1 were calculated, in a supercell of 48 atoms whose images lie 10.9 Å apart. There, at one mean-value k-point, away from Γ, VASP relaxed twelve defect structures with PBEsol, and then, with r²SCAN+rVV10, the best at each charge that the defect held. A relaxation stops, often at its first step in the second functional, once it is predicted to gain under 4 meV more in the first or 8 meV in the second, and that gain is counted. One that runs out of steps may have up to 50 meV left. The size correction (after Kumagai and Oba) uses a static permittivity of 10.4.", "VASP then ran DD-RSH-CAM on four of the defect's structures and on the perfect cell, with the atoms held. Those are the states that were stable in r²SCAN or might become so, and the hybrid hasn't tested any other charge. The valence-band top is the perfect cell's highest level, moved by r²SCAN's step from its k-point to the true top, and the gap of 1.9 eV is DD-RSH-CAM's by our DFT code. DD-RSH-CAM's share of exact exchange falls from 100% at short range to 13% at long range, which is the inverse of the crystal's electronic permittivity, and is half way between at 0.4 Å.", "Only the nearest neighbours are listed, so longer bonds may be left out.", "A shallow level's depth isn't the hybrid's own, since the model takes its mass and permittivity from the study in r²SCAN.", "The remaining notes are on the crystal's structure and ground state.", "r²SCAN+rVV10 puts Cu's and Ag's filled d levels too high, so such a compound's gap is typically 0.6 to 1.1 eV too narrow, and can close."], "structure": {"cell": {"a": 5.989, "c": 10.916}, "sites": [["Ag", "4a", 0, 0, 0], ["Ga", "4b", 0, 0, 0.5], ["Se", "8d", 0.2813, 0.25, 0.125]], "relaxed_in": "r²SCAN+rVV10", "starting_structure": "a calculated one from the Open Quantum Materials Database"}, "values": {"host_band_gap_eV": 1.89, "stable_charges": [1, 0], "transition_levels": [{"charges": "+1/0", "above_valence_band_eV": 1.88, "below_conduction_band_eV": 0.01, "kind": "shallow donor"}]}, "ground_state": {"method": "r²SCAN+rVV10", "program": "our DFT code", "energy_above_hull_meV_per_atom": 0, "magnetic_order": "none"}, "notes_on_the_results": {"notes": ["As the Fermi level rises through the gap, the defect's charge goes from +1 to 0. (+1/0) is shallow: no deeper state of its electron was found, and a hydrogen-like model with a calculated band mass of 0.12 free-electron masses binds it by roughly 0.015 eV. No negative state was found to be stable in the gap (though the crossing (+1/−1) lies only 0.34 eV inside the conduction band).", "Counting from the valence-band top, the study from r²SCAN+rVV10's energies, in HSE06's gap of 1.4 eV, has (+1/0) shallow, about 0.015 eV from the conduction-band bottom by a hydrogen-like model.", "At a charge of +1, it has 4 Se at 2.31 Å, where Ga had 4 Se at 2.41 Å.", "The remaining notes are on the crystal's structure and ground state.", "The crystal's relaxation began in space group Cc with 8 atoms in the primitive cell, and ended within 0.03 Å of the higher symmetry of space group I-42d.", "An estimate puts this formula's other structure higher. It rests on a stored DFT result in our DFT code's r²SCAN+rVV10."]}, "run_times": {"this_property": ["Our DFT code, r²SCAN DFPT permittivity and Born charges with their ground state (8 atoms, 120 k-points, further k-points of its own for the field's response): 81 s on 16 vCPUs (AMD EPYC).", "Our DFT code, RPA@r²SCAN dielectric matrix at one q-point with its ground state (8 atoms, 4 k-points, 817 empty bands, 150 eV screening cutoff): 30 s on 16 vCPUs (AMD EPYC).", "Our DFT code, DD-RSH-CAM single point (8 atoms, 75 k-points): 95 s on 16 vCPUs (AMD EPYC).", "Our DFT code, DD-RSH-CAM's screened stand-in single point with band energies (8 atoms, 75 k-points, bands at 3 k-points): 2.1 min on 16 vCPUs (AMD EPYC).", "Our DFT code, r²SCAN single point, 2 runs (8 atoms): 10 s (60 k-points) and 26 s (200 k-points) on 4 vCPUs (AMD EPYC).", "Our DFT code, r²SCAN single point with band energies (8 atoms, 120 k-points, bands at 172 k-points): 15 s on 16 vCPUs (AMD EPYC).", "Our DFT code, r²SCAN single point with band energies, 2 runs (8 atoms): 17 s (5×5×5 k-mesh, bands at 4 k-points) and 19 s (120 k-points, bands at 5 k-points) on 4 vCPUs (AMD EPYC).", "Our DFT code, HSE06 single point with band energies (8 atoms, 75 k-points, bands at 3 k-points): 1.8 min on 16 vCPUs (AMD EPYC).", "Our DFT code, r²SCAN DFPT Γ-point phonons, permittivity and Born charges with their ground state (8 atoms, 120 k-points, further k-points of its own for the field's response): 1.8 min on 16 vCPUs (AMD EPYC).", "pydefect, finite-size charge corrections, 14 runs: 2 to 3 s each on 4 vCPUs, summing to 32 s.", "Its runs, timed or not, include those on the perfect crystal, and the semilocal search for the defect's structures."]}}